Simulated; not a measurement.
{"formula": "Mg3Pt12Sn", "space_group": "P4/mmm", "property": "plasma frequency and Fermi velocity", "method": {"name": "r²SCAN", "program": "The DFT code and BoltzTraP2 26.3.1", "known_error": "In our tests on 28 metals, its plasma frequencies missed the measured ones by 13% in the median and were mostly too high, most of all in the magnets Fe and FeSn, at 1.7 and 2.6 times the measured."}, "notes": ["BoltzTraP2 interpolated the bands from 1356 irreducible k-points. The sums over the Fermi surface are at 300 K, without spin–orbit coupling. The plasma frequency is Drude's, unscreened. All electrons are taken to have one mean free path λ, which isn't calculated. Correlations that make electrons heavier are left out."], "values": {"plasma_frequency_eV": 4.35, "rms_fermi_velocity_1e5_m_per_s": 3.78, "resistivity_times_mean_free_path_1e-16_ohm_m2": 10.8, "lowest_plasma_frequency_eV": 3.37, "highest_plasma_frequency_eV": 4.77, "resistivity_times_mean_free_path_along_best_axis_1e-16_ohm_m2": 9.12, "resistivity_times_mean_free_path_along_worst_axis_1e-16_ohm_m2": 16.8}, "structure": {"cell": {"a": 3.949, "c": 15.837}, "sites": [["Mg", "1a", 0, 0, 0], ["Mg", "2g", 0, 0, 0.2463], ["Pt", "1c", 0.5, 0.5, 0], ["Pt", "1d", 0.5, 0.5, 0.5], ["Pt", "2h", 0.5, 0.5, 0.2469], ["Pt", "4i", 0, 0.5, 0.1233], ["Pt", "4i", 0, 0.5, 0.3697], ["Sn", "1b", 0, 0, 0.5]], "relaxed_in": "r²SCAN", "starting_structure": "a calculated one from the Alexandria database"}, "ground_state": {"method": "r²SCAN", "program": "dft", "energy_above_hull_meV_per_atom": 2, "magnetic_order": "none"}, "notes_on_the_results": {"notes": ["The plasma frequency is 4.77 eV in the ab plane and 3.37 along c, with a root mean square of 4.35. On their own k-mesh, these sums have 0.78 states per eV and atom at the Fermi level.", "The resistivity times λ is 9.12 × 10⁻¹⁶ Ω m² in the ab plane and 16.8 along c, with a harmonic mean of 10.8."]}, "run_times": {"this_property": ["r²SCAN single point with band energies, 10 runs (16 atoms, 196 k-points): from 6 s (bands at 44 k-points) to 72 s (bands at 678 k-points) on 16 vCPUs, summing to 5.6 min.", "BoltzTraP2, band interpolation and Boltzmann transport, 5 runs (16 atoms): from 7 s (14 bands, 44 irreducible k-points) to 27 s (14 bands, 1,356 irreducible k-points) on 4 vCPUs (AMD EPYC), summing to 61 s.", "Together these used 94 vCPU-minutes."]}}